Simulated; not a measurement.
{"series": "Core levels after adsorption of the monoaminosilanes on bare C54-TiSi₂(001)", "what_changes": "the amino group", "about": "These values are gathered from the members' own records, and the series may have further members that aren't given here. A pair of members is compared in the methods that have both. The methods disagree on it if two put it in opposite orders, each by more than any stated margin, and it's otherwise too close to tell if one is within that margin. Signs are counted likewise. A percentage is null where the mean size is within the margin. Agreement between methods doesn't show that they're right.", "quantities": [{"quantity": "Si 2p3/2 binding energy from the Fermi level, in eV", "methods_and_checks": ["Plane-wave PAW DFT in VASP 6.6.1, as the difference of total energies with and without a core hole, corrected on a surface for the hole's periodic images. Each functional takes the same structure, which r²SCAN+rVV10 in our DFT code relaxed, mostly from a learned potential's proposal. Each element's binding energies are tied to one measured line, so the functionals' agreement on their size shows little, and it's their changes between members that test them. The runs have a frozen core, and on our test molecules r²SCAN's 2p shifts of Al, Si, P and S were on average 6 to 7% larger than all-electron PySCF's, by up to 0.6 eV, and some metals' were off by as large a share or more. A small shift whose initial- and final-state parts nearly cancel can be off by a larger one. A member with unlike atoms of an element gives the sort that its note names. Unless the quantity names an element, that atom can be of another element from one member to the next, as the one that binds comes first. Outside metals each face has its own zero, its vacuum level, so a change of binding energy between faces includes that of their potentials, and spectra wouldn't show it as it stands. Members can differ in their site and coverage, and their own records have the known errors."], "members": [{"member": "SiH3(NiPr2)", "note": "2p3/2 of Si in SiH3(NiPr2), bonded to 3 H and N, and to Ti of the surface; its sort is unchecked against measurements", "r²SCAN": 100.28, "RPBE": 100.28, "PBEsol": 100.28}, {"member": "SiH3(NSi2H6)", "note": "2p3/2 of Si in SiH3(NSi2H6), bonded to 3 H and N, and to Si and Ti of the surface; its sort is unchecked against measurements", "r²SCAN": 100.6, "RPBE": 100.58, "PBEsol": 100.59}], "agreement": {"margin": 0.1, "all methods": {"on_each_member's_sign": {"agree": 2, "disagree": 0}, "on_each_pair's_order": {"agree": 1, "disagree": 0}}, "RPBE against r²SCAN": {"on_each_member's_sign": {"agree": 2, "disagree": 0}, "on_each_pair's_order": {"agree": 1, "disagree": 0}, "mean_difference": -0.01, "mean_absolute_difference_as_percent_of_the_mean_size": 0.0, "mean_absolute_difference_in_changes_between_members_as_percent_of_their_mean_size": 6.2}, "PBEsol against r²SCAN": {"on_each_member's_sign": {"agree": 2, "disagree": 0}, "on_each_pair's_order": {"agree": 1, "disagree": 0}, "mean_difference": -0.005, "mean_absolute_difference_as_percent_of_the_mean_size": 0.0, "mean_absolute_difference_in_changes_between_members_as_percent_of_their_mean_size": 3.1}}}, {"quantity": "shift of the named atom's line from the free molecule's, in eV", "methods_and_checks": ["Plane-wave PAW DFT in VASP 6.6.1, as the difference of total energies with and without a core hole, corrected on a surface for the hole's periodic images. Each functional takes the same structure, which r²SCAN+rVV10 in our DFT code relaxed, mostly from a learned potential's proposal. Each element's binding energies are tied to one measured line, so the functionals' agreement on their size shows little, and it's their changes between members that test them. The runs have a frozen core, and on our test molecules r²SCAN's 2p shifts of Al, Si, P and S were on average 6 to 7% larger than all-electron PySCF's, by up to 0.6 eV, and some metals' were off by as large a share or more. A small shift whose initial- and final-state parts nearly cancel can be off by a larger one. A member with unlike atoms of an element gives the sort that its note names. Unless the quantity names an element, that atom can be of another element from one member to the next, as the one that binds comes first. Outside metals each face has its own zero, its vacuum level, so a change of binding energy between faces includes that of their potentials, and spectra wouldn't show it as it stands. Members can differ in their site and coverage, and their own records have the known errors."], "members": [{"member": "SiH3(NiPr2)", "note": "2p3/2 of Si in SiH3(NiPr2), bonded to 3 H and N, and to Ti of the surface; counted from free SiH3(NiPr2)'s Si bonded to 3 H and N; its sort is unchecked against measurements", "r²SCAN": -2.38, "RPBE": -2.41, "PBEsol": -2.26}, {"member": "SiH3(NSi2H6)", "note": "2p3/2 of Si in SiH3(NSi2H6), bonded to 3 H and N, and to Si and Ti of the surface; counted from free SiH3(NSi2H6)'s Si bonded to 3 H and N; its sort is unchecked against measurements", "r²SCAN": -2.8, "RPBE": -2.84, "PBEsol": -2.68}], "agreement": {"margin": 0.1, "all methods": {"on_each_member's_sign": {"agree": 2, "disagree": 0}, "on_each_pair's_order": {"agree": 1, "disagree": 0}}, "RPBE against r²SCAN": {"on_each_member's_sign": {"agree": 2, "disagree": 0}, "on_each_pair's_order": {"agree": 1, "disagree": 0}, "mean_difference": -0.035, "mean_absolute_difference_as_percent_of_the_mean_size": 1.4, "mean_absolute_difference_in_changes_between_members_as_percent_of_their_mean_size": 2.4}, "PBEsol against r²SCAN": {"on_each_member's_sign": {"agree": 2, "disagree": 0}, "on_each_pair's_order": {"agree": 1, "disagree": 0}, "mean_difference": 0.12, "mean_absolute_difference_as_percent_of_the_mean_size": 4.6, "mean_absolute_difference_in_changes_between_members_as_percent_of_their_mean_size": 0.0}}}, {"quantity": "N 1s binding energy from the Fermi level, in eV", "methods_and_checks": ["Plane-wave PAW DFT in VASP 6.6.1, as the difference of total energies with and without a core hole, corrected on a surface for the hole's periodic images. Each functional takes the same structure, which r²SCAN+rVV10 in our DFT code relaxed, mostly from a learned potential's proposal. Each element's binding energies are tied to one measured line, so the functionals' agreement on their size shows little, and it's their changes between members that test them. The runs have a frozen core, and on our test molecules r²SCAN's 2p shifts of Al, Si, P and S were on average 6 to 7% larger than all-electron PySCF's, by up to 0.6 eV, and some metals' were off by as large a share or more. A small shift whose initial- and final-state parts nearly cancel can be off by a larger one. A member with unlike atoms of an element gives the sort that its note names. Unless the quantity names an element, that atom can be of another element from one member to the next, as the one that binds comes first. Outside metals each face has its own zero, its vacuum level, so a change of binding energy between faces includes that of their potentials, and spectra wouldn't show it as it stands. Members can differ in their site and coverage, and their own records have the known errors."], "members": [{"member": "SiH3(NiPr2)", "note": "1s of N in SiH3(NiPr2), bonded to 2 C and Si; its sort is unchecked against measurements", "r²SCAN": 397.99, "RPBE": 398.01, "PBEsol": 398.15}, {"member": "SiH3(NSi2H6)", "note": "1s of N in SiH3(NSi2H6), bonded to 3 Si; its sort is unchecked against measurements", "r²SCAN": 397.94, "RPBE": 397.9, "PBEsol": 398.03}], "agreement": {"margin": 0.1, "all methods": {"on_each_member's_sign": {"agree": 2, "disagree": 0}, "on_each_pair's_order": {"agree": 0, "disagree": 0, "too_close_to_tell": 1}}, "RPBE against r²SCAN": {"on_each_member's_sign": {"agree": 2, "disagree": 0}, "on_each_pair's_order": {"agree": 0, "disagree": 0, "too_close_to_tell": 1}, "mean_difference": -0.01, "mean_absolute_difference_as_percent_of_the_mean_size": 0.0, "mean_absolute_difference_in_changes_between_members_as_percent_of_their_mean_size": null}, "PBEsol against r²SCAN": {"on_each_member's_sign": {"agree": 2, "disagree": 0}, "on_each_pair's_order": {"agree": 0, "disagree": 0, "too_close_to_tell": 1}, "mean_difference": 0.125, "mean_absolute_difference_as_percent_of_the_mean_size": 0.0, "mean_absolute_difference_in_changes_between_members_as_percent_of_their_mean_size": null}}}, {"quantity": "shift from the substrate's own line, of a surface atom that the species has changed, in eV", "methods_and_checks": ["Plane-wave PAW DFT in VASP 6.6.1, as the difference of total energies with and without a core hole, corrected on a surface for the hole's periodic images. Each functional takes the same structure, which r²SCAN+rVV10 in our DFT code relaxed, mostly from a learned potential's proposal. Each element's binding energies are tied to one measured line, so the functionals' agreement on their size shows little, and it's their changes between members that test them. The runs have a frozen core, and on our test molecules r²SCAN's 2p shifts of Al, Si, P and S were on average 6 to 7% larger than all-electron PySCF's, by up to 0.6 eV, and some metals' were off by as large a share or more. A small shift whose initial- and final-state parts nearly cancel can be off by a larger one. A member with unlike atoms of an element gives the sort that its note names. Unless the quantity names an element, that atom can be of another element from one member to the next, as the one that binds comes first. Outside metals each face has its own zero, its vacuum level, so a change of binding energy between faces includes that of their potentials, and spectra wouldn't show it as it stands. Members can differ in their site and coverage, and their own records have the known errors."], "members": [{"member": "SiH3(NiPr2)", "note": "2p3/2 of surface Ti bonded to H and 8 Si, and to Si of the species; its sort is unchecked against measurements", "r²SCAN": 0.51, "RPBE": 0.46, "PBEsol": 0.44}, {"member": "SiH3(NSi2H6)", "note": "2p3/2 of surface Ti bonded to H and 8 Si, and to Si of the species; its sort is unchecked against measurements", "r²SCAN": 0.48, "RPBE": 0.44, "PBEsol": 0.43}], "agreement": {"margin": 0.1, "all methods": {"on_each_member's_sign": {"agree": 2, "disagree": 0}, "on_each_pair's_order": {"agree": 0, "disagree": 0, "too_close_to_tell": 1}}, "RPBE against r²SCAN": {"on_each_member's_sign": {"agree": 2, "disagree": 0}, "on_each_pair's_order": {"agree": 0, "disagree": 0, "too_close_to_tell": 1}, "mean_difference": -0.045, "mean_absolute_difference_as_percent_of_the_mean_size": 9.1, "mean_absolute_difference_in_changes_between_members_as_percent_of_their_mean_size": null}, "PBEsol against r²SCAN": {"on_each_member's_sign": {"agree": 2, "disagree": 0}, "on_each_pair's_order": {"agree": 0, "disagree": 0, "too_close_to_tell": 1}, "mean_difference": -0.06, "mean_absolute_difference_as_percent_of_the_mean_size": 12.1, "mean_absolute_difference_in_changes_between_members_as_percent_of_their_mean_size": null}}}]}